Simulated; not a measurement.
{"formula": "KHoP4O12", "space_group": "C2/c", "property": "infrared spectrum", "method": {"name": "r²SCAN, from the harmonic vibrations at Γ and the Born charges", "program": "our DFT code", "known_error": "In our tests of r²SCAN on 200 measured infrared and Raman lines of 41 crystals, half of the frequencies were within 1.6% and nine in ten within 7%, soft ones worst, but no intensity was compared with a measurement; none of those tests used our PAW files with 4f in the core."}, "notes": ["By symmetry, the optical modes are 26Ag + 28Bg, seen in Raman spectra alone; and 25Au + 26Bu, seen in infrared spectra alone.", "Only a few kinds of bond are examined in naming a mode's motion, so it may also stretch others.", "The lines are at their harmonic, transverse frequencies. Stability away from Γ wasn't calculated. Intensities are areas, averaged over directions and for a mole of the formula as it's written. A relative one has the largest as 100, and is null where symmetry forbids the line. Brackets give the direction of the field that is absorbed. Only the main shares of the kinetic energy are given.", "The remaining notes are on the crystal's structure and ground state.", "Ho is calculated as trivalent, with its 4f electrons held in the core, so their moment and levels are left out. Its PAW file is pslibrary's, regenerated with an added f projector that was set by agreement with VASP.", "The gap in r²SCAN is usually too narrow, but the 4f levels that are left out, above all Pr's and Tb's, can really lie inside a wide gap, and make the real one narrower still."], "caution": "Some of these results are doubtful; see the notes after them.", "values": {"infrared_active_lines": 51, "strongest_line_cm-1": 1013, "its_intensity_km_per_mol": 1984, "total_intensity_km_per_mol": 12803, "highest_polar_longitudinal_frequency_cm-1": 1358, "lines": [{"frequency_cm-1": 17, "symmetry": "Bu (⊥ b)", "relative_intensity": 2, "raman_active": false, "kinetic_energy": "K 71%, O 18%"}, {"frequency_cm-1": 41, "symmetry": "Bg", "relative_intensity": null, "raman_active": true, "kinetic_energy": "K 98%"}, {"frequency_cm-1": 82, "symmetry": "Bg", "relative_intensity": null, "raman_active": true, "kinetic_energy": "O 63%, Ho 24%"}, {"frequency_cm-1": 89, "symmetry": "Au (∥ b)", "relative_intensity": 0, "raman_active": false, "kinetic_energy": "O 57%, P 31%", "motion": "shifts P₄O₁₂ groups"}, {"frequency_cm-1": 92, "symmetry": "Ag", "relative_intensity": null, "raman_active": true, "kinetic_energy": "O 54%, K 22%, P 18%"}, {"frequency_cm-1": 97, "symmetry": "Ag", "relative_intensity": null, "raman_active": true, "kinetic_energy": "O 64%"}, {"frequency_cm-1": 98, "symmetry": "Bu (⊥ b)", "relative_intensity": 0, "raman_active": false, "kinetic_energy": "O 49%, P 26%, K 23%", "motion": "shifts P₄O₁₂ groups"}, {"frequency_cm-1": 109, "symmetry": "Bg", "relative_intensity": null, "raman_active": true, "kinetic_energy": "K 64%, O 19%"}, {"frequency_cm-1": 116, "symmetry": "Ag", "relative_intensity": null, "raman_active": true, "kinetic_energy": "Ho 59%, O 34%"}, {"frequency_cm-1": 118, "symmetry": "Bg", "relative_intensity": null, "raman_active": true, "kinetic_energy": "Ho 77%"}, {"frequency_cm-1": 118, "symmetry": "Bu (⊥ b)", "relative_intensity": 0, "raman_active": false, "kinetic_energy": "K 76%"}, {"frequency_cm-1": 135, "symmetry": "Au (∥ b)", "relative_intensity": 4, "raman_active": false, "kinetic_energy": "K 56%, O 33%"}, {"frequency_cm-1": 137, "symmetry": "Ag", "relative_intensity": null, "raman_active": true, "kinetic_energy": "O 66%, K 20%"}, {"frequency_cm-1": 140, "symmetry": "Bg", "relative_intensity": null, "raman_active": true, "kinetic_energy": "O 60%, Ho 24%"}, {"frequency_cm-1": 146, "symmetry": "Au (∥ b)", "relative_intensity": 1, "raman_active": false, "kinetic_energy": "O 39%, Ho 33%, P 15%"}, {"frequency_cm-1": 156, "symmetry": "Ag", "relative_intensity": null, "raman_active": true, "kinetic_energy": "O 43%, K 37%, P 16%"}, {"frequency_cm-1": 156, "symmetry": "Bg", "relative_intensity": null, "raman_active": true, "kinetic_energy": "O 47%, P 24%, Ho 23%", "motion": "turns P₄O₁₂ groups"}, {"frequency_cm-1": 159, "symmetry": "Bg", "relative_intensity": null, "raman_active": true, "kinetic_energy": "O 80%", "motion": "bends P₄O₁₂ groups"}, {"frequency_cm-1": 161, "symmetry": "Au (∥ b)", "relative_intensity": 3, "raman_active": false, "kinetic_energy": "O 55%, P 26%, Ho 16%", "motion": "shifts P₄O₁₂ groups"}, {"frequency_cm-1": 162, "symmetry": "Bu (⊥ b)", "relative_intensity": 10, "raman_active": false, "kinetic_energy": "Ho 53%, O 34%"}, {"frequency_cm-1": 167, "symmetry": "Bu (⊥ b)", "relative_intensity": 13, "raman_active": false, "kinetic_energy": "Ho 49%, O 39%"}, {"frequency_cm-1": 169, "symmetry": "Ag", "relative_intensity": null, "raman_active": true, "kinetic_energy": "O 70%, P 25%", "motion": "turns P₄O₁₂ groups"}, {"frequency_cm-1": 171, "symmetry": "Bu (⊥ b)", "relative_intensity": 1, "raman_active": false, "kinetic_energy": "O 79%", "motion": "bends P₄O₁₂ groups"}, {"frequency_cm-1": 183, "symmetry": "Au (∥ b)", "relative_intensity": 1, "raman_active": false, "kinetic_energy": "O 65%, P 19%"}, {"frequency_cm-1": 184, "symmetry": "Bu (⊥ b)", "relative_intensity": 2, "raman_active": false, "kinetic_energy": "O 75%", "motion": "bends P₄O₁₂ groups"}, {"frequency_cm-1": 188, "symmetry": "Bg", "relative_intensity": null, "raman_active": true, "kinetic_energy": "O 76%, P 19%", "motion": "turns P₄O₁₂ groups"}, {"frequency_cm-1": 190, "symmetry": "Ag", "relative_intensity": null, "raman_active": true, "kinetic_energy": "O 77%", "motion": "bends P₄O₁₂ groups"}, {"frequency_cm-1": 200, "symmetry": "Bg", "relative_intensity": null, "raman_active": true, "kinetic_energy": "O 49%, Ho 29%"}, {"frequency_cm-1": 206, "symmetry": "Au (∥ b)", "relative_intensity": 2, "raman_active": false, "kinetic_energy": "O 88%", "motion": "bends P₄O₁₂ groups"}, {"frequency_cm-1": 227, "symmetry": "Bg", "relative_intensity": null, "raman_active": true, "kinetic_energy": "O 89%", "motion": "bends P₄O₁₂ groups"}, {"frequency_cm-1": 229, "symmetry": "Bu (⊥ b)", "relative_intensity": 2, "raman_active": false, "kinetic_energy": "O 88%", "motion": "bends P₄O₁₂ groups"}, {"frequency_cm-1": 236, "symmetry": "Ag", "relative_intensity": null, "raman_active": true, "kinetic_energy": "O 83%, P 17%", "motion": "bends P₄O₁₂ groups"}, {"frequency_cm-1": 240, "symmetry": "Au (∥ b)", "relative_intensity": 0, "raman_active": false, "kinetic_energy": "O 90%", "motion": "bends P₄O₁₂ groups"}, {"frequency_cm-1": 246, "symmetry": "Ag", "relative_intensity": null, "raman_active": true, "kinetic_energy": "O 73%, P 23%", "motion": "bends P₄O₁₂ groups"}, {"frequency_cm-1": 255, "symmetry": "Bg", "relative_intensity": null, "raman_active": true, "kinetic_energy": "O 64%, P 35%", "motion": "bends P₄O₁₂ groups"}, {"frequency_cm-1": 260, "symmetry": "Bu (⊥ b)", "relative_intensity": 0, "raman_active": false, "kinetic_energy": "O 97%", "motion": "bends P₄O₁₂ groups"}, {"frequency_cm-1": 270, "symmetry": "Au (∥ b)", "relative_intensity": 0, "raman_active": false, "kinetic_energy": "O 98%", "motion": "bends P₄O₁₂ groups"}, {"frequency_cm-1": 313, "symmetry": "Bu (⊥ b)", "relative_intensity": 1, "raman_active": false, "kinetic_energy": "O 87%", "motion": "bends P₄O₁₂ groups"}, {"frequency_cm-1": 314, "symmetry": "Au (∥ b)", "relative_intensity": 0, "raman_active": false, "kinetic_energy": "O 96%", "motion": "bends P₄O₁₂ groups"}, {"frequency_cm-1": 314, "symmetry": "Bu (⊥ b)", "relative_intensity": 0, "raman_active": false, "kinetic_energy": "O 95%", "motion": "bends P₄O₁₂ groups"}, {"frequency_cm-1": 319, "symmetry": "Au (∥ b)", "relative_intensity": 0, "raman_active": false, "kinetic_energy": "O 85%", "motion": "bends P₄O₁₂ groups"}, {"frequency_cm-1": 322, "symmetry": "Bg", "relative_intensity": null, "raman_active": true, "kinetic_energy": "O 84%, P 16%", "motion": "bends P₄O₁₂ groups"}, {"frequency_cm-1": 328, "symmetry": "Ag", "relative_intensity": null, "raman_active": true, "kinetic_energy": "O 85%", "motion": "bends P₄O₁₂ groups"}, {"frequency_cm-1": 343, "symmetry": "Bu (⊥ b)", "relative_intensity": 5, "raman_active": false, "kinetic_energy": "O 93%", "motion": "bends P₄O₁₂ groups"}, {"frequency_cm-1": 346, "symmetry": "Bg", "relative_intensity": null, "raman_active": true, "kinetic_energy": "O 86%", "motion": "bends P₄O₁₂ groups"}, {"frequency_cm-1": 350, "symmetry": "Ag", "relative_intensity": null, "raman_active": true, "kinetic_energy": "O 88%", "motion": "bends P₄O₁₂ groups"}, {"frequency_cm-1": 355, "symmetry": "Au (∥ b)", "relative_intensity": 0, "raman_active": false, "kinetic_energy": "O 93%", "motion": "bends P₄O₁₂ groups"}, {"frequency_cm-1": 361, "symmetry": "Bg", "relative_intensity": null, "raman_active": true, "kinetic_energy": "O 86%", "motion": "bends P₄O₁₂ groups"}, {"frequency_cm-1": 370, "symmetry": "Ag", "relative_intensity": null, "raman_active": true, "kinetic_energy": "O 79%, P 20%", "motion": "bends P₄O₁₂ groups"}, {"frequency_cm-1": 390, "symmetry": "Bu (⊥ b)", "relative_intensity": 1, "raman_active": false, "kinetic_energy": "O 92%", "motion": "bends P₄O₁₂ groups"}, {"frequency_cm-1": 393, "symmetry": "Au (∥ b)", "relative_intensity": 4, "raman_active": false, "kinetic_energy": "O 90%", "motion": "bends P₄O₁₂ groups"}, {"frequency_cm-1": 402, "symmetry": "Ag", "relative_intensity": null, "raman_active": true, "kinetic_energy": "O 77%, P 23%", "motion": "bends P₄O₁₂ groups"}, {"frequency_cm-1": 403, "symmetry": "Bg", "relative_intensity": null, "raman_active": true, "kinetic_energy": "O 74%, P 25%", "motion": "bends P₄O₁₂ groups"}, {"frequency_cm-1": 461, "symmetry": "Bg", "relative_intensity": null, "raman_active": true, "kinetic_energy": "O 76%, P 24%", "motion": "bends P₄O₁₂ groups"}, {"frequency_cm-1": 463, "symmetry": "Ag", "relative_intensity": null, "raman_active": true, "kinetic_energy": "O 76%, P 24%", "motion": "bends P₄O₁₂ groups"}, {"frequency_cm-1": 466, "symmetry": "Bg", "relative_intensity": null, "raman_active": true, "kinetic_energy": "O 73%, P 27%", "motion": "bends P₄O₁₂ groups"}, {"frequency_cm-1": 467, "symmetry": "Ag", "relative_intensity": null, "raman_active": true, "kinetic_energy": "O 73%, P 27%", "motion": "bends P₄O₁₂ groups"}, {"frequency_cm-1": 474, "symmetry": "Bu (⊥ b)", "relative_intensity": 28, "raman_active": false, "kinetic_energy": "O 62%, P 38%", "motion": "bends P₄O₁₂ groups"}, {"frequency_cm-1": 475, "symmetry": "Au (∥ b)", "relative_intensity": 10, "raman_active": false, "kinetic_energy": "O 65%, P 35%", "motion": "bends P₄O₁₂ groups"}, {"frequency_cm-1": 475, "symmetry": "Bu (⊥ b)", "relative_intensity": 2, "raman_active": false, "kinetic_energy": "O 80%, P 19%", "motion": "bends P₄O₁₂ groups"}, {"frequency_cm-1": 477, "symmetry": "Au (∥ b)", "relative_intensity": 1, "raman_active": false, "kinetic_energy": "O 72%, P 26%", "motion": "bends P₄O₁₂ groups"}, {"frequency_cm-1": 493, "symmetry": "Bg", "relative_intensity": null, "raman_active": true, "kinetic_energy": "O 75%, P 25%", "motion": "bends P₄O₁₂ groups"}, {"frequency_cm-1": 495, "symmetry": "Ag", "relative_intensity": null, "raman_active": true, "kinetic_energy": "O 74%, P 25%", "motion": "bends P₄O₁₂ groups"}, {"frequency_cm-1": 497, "symmetry": "Bu (⊥ b)", "relative_intensity": 0, "raman_active": false, "kinetic_energy": "O 72%, P 27%", "motion": "bends P₄O₁₂ groups"}, {"frequency_cm-1": 500, "symmetry": "Au (∥ b)", "relative_intensity": 31, "raman_active": false, "kinetic_energy": "O 70%, P 29%", "motion": "bends P₄O₁₂ groups"}, {"frequency_cm-1": 532, "symmetry": "Bu (⊥ b)", "relative_intensity": 5, "raman_active": false, "kinetic_energy": "O 69%, P 31%", "motion": "bends P₄O₁₂ groups"}, {"frequency_cm-1": 536, "symmetry": "Au (∥ b)", "relative_intensity": 3, "raman_active": false, "kinetic_energy": "O 73%, P 27%", "motion": "bends P₄O₁₂ groups"}, {"frequency_cm-1": 544, "symmetry": "Bg", "relative_intensity": null, "raman_active": true, "kinetic_energy": "O 80%, P 20%", "motion": "bends P₄O₁₂ groups"}, {"frequency_cm-1": 545, "symmetry": "Ag", "relative_intensity": null, "raman_active": true, "kinetic_energy": "O 81%, P 19%", "motion": "bends P₄O₁₂ groups"}, {"frequency_cm-1": 577, "symmetry": "Au (∥ b)", "relative_intensity": 0, "raman_active": false, "kinetic_energy": "O 70%, P 30%", "motion": "bends P₄O₁₂ groups"}, {"frequency_cm-1": 578, "symmetry": "Bu (⊥ b)", "relative_intensity": 11, "raman_active": false, "kinetic_energy": "O 71%, P 28%", "motion": "bends P₄O₁₂ groups"}, {"frequency_cm-1": 578, "symmetry": "Bg", "relative_intensity": null, "raman_active": true, "kinetic_energy": "O 80%, P 20%", "motion": "bends P₄O₁₂ groups"}, {"frequency_cm-1": 582, "symmetry": "Ag", "relative_intensity": null, "raman_active": true, "kinetic_energy": "O 79%, P 21%", "motion": "bends P₄O₁₂ groups"}, {"frequency_cm-1": 677, "symmetry": "Bg", "relative_intensity": null, "raman_active": true, "kinetic_energy": "O 57%, P 43%", "motion": "stretches P–O symmetrically"}, {"frequency_cm-1": 681, "symmetry": "Ag", "relative_intensity": null, "raman_active": true, "kinetic_energy": "O 59%, P 41%", "motion": "stretches P–O symmetrically"}, {"frequency_cm-1": 689, "symmetry": "Bu (⊥ b)", "relative_intensity": 8, "raman_active": false, "kinetic_energy": "P 62%, O 37%", "motion": "stretches P–O"}, {"frequency_cm-1": 699, "symmetry": "Au (∥ b)", "relative_intensity": 15, "raman_active": false, "kinetic_energy": "P 60%, O 40%", "motion": "stretches P–O"}, {"frequency_cm-1": 727, "symmetry": "Bu (⊥ b)", "relative_intensity": 13, "raman_active": false, "kinetic_energy": "P 51%, O 48%", "motion": "stretches P–O"}, {"frequency_cm-1": 748, "symmetry": "Au (∥ b)", "relative_intensity": 1, "raman_active": false, "kinetic_energy": "O 54%, P 46%", "motion": "stretches P–O"}, {"frequency_cm-1": 795, "symmetry": "Bg", "relative_intensity": null, "raman_active": true, "kinetic_energy": "P 70%, O 29%", "motion": "stretches P–O"}, {"frequency_cm-1": 813, "symmetry": "Ag", "relative_intensity": null, "raman_active": true, "kinetic_energy": "P 69%, O 30%", "motion": "stretches P–O"}, {"frequency_cm-1": 912, "symmetry": "Bg", "relative_intensity": null, "raman_active": true, "kinetic_energy": "O 88%", "motion": "stretches P–O antisymmetrically"}, {"frequency_cm-1": 912, "symmetry": "Ag", "relative_intensity": null, "raman_active": true, "kinetic_energy": "O 88%", "motion": "stretches P–O antisymmetrically"}, {"frequency_cm-1": 987, "symmetry": "Au (∥ b)", "relative_intensity": 100, "raman_active": false, "kinetic_energy": "O 79%, P 21%", "motion": "stretches P–O"}, {"frequency_cm-1": 996, "symmetry": "Bu (⊥ b)", "relative_intensity": 20, "raman_active": false, "kinetic_energy": "O 81%, P 19%", "motion": "stretches P–O"}, {"frequency_cm-1": 1009, "symmetry": "Au (∥ b)", "relative_intensity": 23, "raman_active": false, "kinetic_energy": "O 79%, P 21%", "motion": "stretches P–O"}, {"frequency_cm-1": 1013, "symmetry": "Bu (⊥ b)", "relative_intensity": 100, "raman_active": false, "kinetic_energy": "O 80%, P 20%", "motion": "stretches P–O"}, {"frequency_cm-1": 1054, "symmetry": "Bg", "relative_intensity": null, "raman_active": true, "kinetic_energy": "O 82%, P 18%", "motion": "stretches P–O"}, {"frequency_cm-1": 1060, "symmetry": "Ag", "relative_intensity": null, "raman_active": true, "kinetic_energy": "O 88%", "motion": "stretches P–O"}, {"frequency_cm-1": 1077, "symmetry": "Bg", "relative_intensity": null, "raman_active": true, "kinetic_energy": "O 86%", "motion": "stretches P–O symmetrically"}, {"frequency_cm-1": 1084, "symmetry": "Ag", "relative_intensity": null, "raman_active": true, "kinetic_energy": "O 79%, P 21%", "motion": "stretches P–O symmetrically"}, {"frequency_cm-1": 1115, "symmetry": "Au (∥ b)", "relative_intensity": 3, "raman_active": false, "kinetic_energy": "O 79%, P 21%", "motion": "stretches P–O"}, {"frequency_cm-1": 1117, "symmetry": "Bu (⊥ b)", "relative_intensity": 1, "raman_active": false, "kinetic_energy": "O 80%, P 20%", "motion": "stretches P–O"}, {"frequency_cm-1": 1123, "symmetry": "Bu (⊥ b)", "relative_intensity": 22, "raman_active": false, "kinetic_energy": "O 79%, P 21%", "motion": "stretches P–O"}, {"frequency_cm-1": 1126, "symmetry": "Au (∥ b)", "relative_intensity": 9, "raman_active": false, "kinetic_energy": "O 79%, P 21%", "motion": "stretches P–O"}, {"frequency_cm-1": 1158, "symmetry": "Bg", "relative_intensity": null, "raman_active": true, "kinetic_energy": "O 70%, P 30%", "motion": "stretches P–O symmetrically"}, {"frequency_cm-1": 1185, "symmetry": "Ag", "relative_intensity": null, "raman_active": true, "kinetic_energy": "O 70%, P 30%", "motion": "stretches P–O symmetrically"}, {"frequency_cm-1": 1226, "symmetry": "Ag", "relative_intensity": null, "raman_active": true, "kinetic_energy": "O 55%, P 45%", "motion": "stretches P–O antisymmetrically"}, {"frequency_cm-1": 1234, "symmetry": "Bu (⊥ b)", "relative_intensity": 75, "raman_active": false, "kinetic_energy": "O 55%, P 45%", "motion": "stretches P–O antisymmetrically"}, {"frequency_cm-1": 1241, "symmetry": "Bg", "relative_intensity": null, "raman_active": true, "kinetic_energy": "O 56%, P 44%", "motion": "stretches P–O antisymmetrically"}, {"frequency_cm-1": 1250, "symmetry": "Ag", "relative_intensity": null, "raman_active": true, "kinetic_energy": "O 55%, P 45%", "motion": "stretches P–O antisymmetrically"}, {"frequency_cm-1": 1253, "symmetry": "Au (∥ b)", "relative_intensity": 15, "raman_active": false, "kinetic_energy": "O 56%, P 44%", "motion": "stretches P–O antisymmetrically"}, {"frequency_cm-1": 1267, "symmetry": "Bu (⊥ b)", "relative_intensity": 90, "raman_active": false, "kinetic_energy": "O 55%, P 45%", "motion": "stretches P–O antisymmetrically"}, {"frequency_cm-1": 1274, "symmetry": "Bg", "relative_intensity": null, "raman_active": true, "kinetic_energy": "O 55%, P 45%", "motion": "stretches P–O antisymmetrically"}, {"frequency_cm-1": 1358, "symmetry": "Au (∥ b)", "relative_intensity": 0, "raman_active": false, "kinetic_energy": "O 55%, P 45%", "motion": "stretches P–O antisymmetrically"}]}, "structure": {"cell": {"a": 7.796, "b": 12.299, "c": 10.398, "beta": 111.1}, "sites": [["K", "4e", 0, 0.1837, 0.25], ["Ho", "4e", 0, 0.8809, 0.25], ["P", "8f", 0.0427, 0.3282, 0.9972], ["P", "8f", 0.2198, 0.4766, 0.4395], ["O", "8f", 0.0561, 0.2414, 0.6018], ["O", "8f", 0.0676, 0.429, 0.91], ["O", "8f", 0.0995, 0.3702, 0.4334], ["O", "8f", 0.1444, 0.01, 0.4176], ["O", "8f", 0.2135, 0.3003, 0.1149], ["O", "8f", 0.2195, 0.0289, 0.6796]], "relaxed_in": "r²SCAN", "starting_structure": "a calculated one from the Materials Project"}, "ground_state": {"method": "r²SCAN", "program": "our DFT code", "energy_above_hull_meV_per_atom": 0, "magnetic_order_without_4f_moments": "none"}, "notes_on_the_results": {"notes": ["The second strongest line, at 987 cm⁻¹, is 100% as strong as the strongest, so a small error could make them change places.", "The Born charges, as means over directions and each element's atoms, are 1.25 for K, 4.10 for Ho, 3.60 for P and −1.65 for O. A line's dipole needn't follow from the mean Born charges, since their principal values run from −3.35 to −0.89 for O.", "The polar mode at 17 cm⁻¹ is so soft that a small error in the forces would move it far.", "The lowest vibration at Γ, at 17 cm⁻¹, is too near zero to tell whether the crystal would distort."]}, "run_times": {"this_property": ["Our DFT code, r²SCAN DFPT Γ-point phonons, permittivity and Born charges with their ground state (36 atoms, 24 k-points): 15 min on 16 vCPUs (AMD EPYC)."]}}